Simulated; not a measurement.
{"formula": "CuAuSn6", "space_group": "C2/m", "property": "relaxed structure and formation energy", "method": {"name": "r²SCAN", "program": "dft", "known_error": "On alloys and other crystals with few anions or none in our tests, it missed measured formation enthalpies by 0.05 eV per atom and volumes by 1.5% on average. Its competing phases and elements may have used any of our builds. Put on one zero, their energies agreed within 0.13 meV per atom in nine of ten, but about one magnetic run in fifty ended in another state."}, "notes": ["A learned potential took the relaxation's first steps, and DFT finished it. No distortion of lower symmetry was looked for, except any that an order of spins or orbitals brings, so the crystal may be unstable against one.", "The values with spin–orbit coupling rest on a further run, with no atom moved. All the others leave it out.", "The hull is built from a list of measured and predicted phases of these elements, in the same method. Most of those were relaxed by a learned potential and then loosely by DFT, which in a few left the potential's cell as it was.", "In our tests the cohesive energies of 22 transition metals missed by 0.4 eV per atom on average, and a compound carries its elements' errors in proportion.", "The states at the Fermi level are averaged over about 0.1 eV.", "A label such as Sn1 counts that element's sites, in the structure's order.", "The formation energy is relative to fcc Cu, fcc Au and grey Sn.", "Our list of phases has no other structure of this formula, so none was compared.", "r²SCAN puts grey tin, the reference for Sn, about 0.1 eV per atom too far below white tin, the metal (against the real difference in Mehl et al., arXiv:2010.07168). So a metal's formation energy can be about 0.1 eV too high for each Sn atom, as our fit to measured intermetallics also finds, with a wide scatter. That changes its energy above the hull only where elemental Sn is a competing phase."], "values": {"formation_energy_eV_per_atom": 0.064, "energy_above_hull_meV_per_atom": 104, "cohesive_energy_eV_per_atom": 3.3, "band_gap_eV": 0.0, "states_at_fermi_level_per_eV_per_atom": 0.47, "unenhanced_sommerfeld_coefficient_mJ_per_K2_per_mol_of_atoms": 1.1, "density_g_per_cm3": 7.61, "volume_Å3_per_atom": 26.52, "magnetic_order": "none", "formation_energy_with_spin_orbit_eV_per_atom": 0.057, "band_gap_with_spin_orbit_eV": 0.0, "states_at_fermi_level_with_spin_orbit_per_eV_per_atom": 0.48, "dimensions_of_bonding": 3, "is_polar": false, "nearest_neighbours_Å": {"Cu–Sn": 2.6, "Au–Sn": 2.72}, "neighbours": {"Cu": "6 Sn (4 at 2.60 and 2 at 2.63 Å) [octahedron, angles 82 to 98°]", "Au": "6 Sn (2 at 2.72 and 4 at 2.75 Å) [octahedron, angles 82 to 98°]", "Sn1": "2 Au at 2.72 Å and 2 Sn at 2.96 and 2.98 Å", "Sn2": "2 Cu at 2.63 Å (128° apart) and 2 Sn at 2.96 and 2.98 Å", "Sn3": "1 Cu at 2.60 Å, 1 Au at 2.75 Å and 2 Sn at 2.96 and 2.99 Å", "Sn4": "1 Cu at 2.60 Å, 1 Au at 2.75 Å and 2 Sn at 2.96 and 2.99 Å"}, "lowest_mixture_of_other_formulas": [{"formula": "CuAuSn2", "space_group": "P-3m1", "share_of_atoms": 0.5, "formation_energy_eV_per_atom": -0.079, "structure_is_from": "OQMD"}, {"formula": "Sn", "share_of_atoms": 0.5}], "energy_above_that_mixture_meV_per_atom": 104}, "structure": {"cell": {"a": 13.503, "b": 9.465, "c": 9.475, "beta": 135.51}, "sites": [["Cu", "4e", 0.25, 0.25, 0], ["Au", "4f", 0.25, 0.25, 0.5], ["Sn", "4i", 0.151, 0, 0.5019], ["Sn", "4i", 0.1611, 0, 0.8267], ["Sn", "8j", 0.0108, 0.3422, 0.8552], ["Sn", "8j", 0.1577, 0.3437, 0.6655]], "relaxed_in": "r²SCAN", "before_relaxation": {"source": "a calculated one from the Alexandria database", "space_group": "C2/m", "cell": {"a": 13.181, "b": 9.493, "c": 9.611, "beta": 133.02}, "sites": [["Cu", "4e", 0.25, 0.25, 0], ["Au", "4f", 0.25, 0.25, 0.5], ["Sn", "4i", 0.141, 0, 0.5068], ["Sn", "4i", 0.1632, 0, 0.8425], ["Sn", "8j", 0.0025, 0.3394, 0.8472], ["Sn", "8j", 0.1557, 0.3431, 0.67]]}}, "notes_on_the_results": {"notes": ["No moments survive from a start with parallel spins."]}, "run_times": {"relaxation_and_ground_state": ["The learned potential PET-MAD, first guess at the structure, which DFT may not use (16 atoms): 10 s on 4 vCPUs (AMD EPYC).", "r²SCAN single point, 2 runs (16 atoms): 33 s (72 k-points, light settings) and 44 s (3×3×3 k-mesh, spin-polarised) on 4 vCPUs (Intel Xeon).", "r²SCAN single point, 2 runs (16 atoms): 18 s (72 k-points, spin-polarised, light settings) and 27 s (6×6×6 k-mesh) on 16 vCPUs (Intel Xeon).", "r²SCAN relaxation, 2 runs (16 atoms, 5 steps): 35 s (105 k-points) and 64 s (6×6×6 k-mesh) on 16 vCPUs (Intel Xeon).", "r²SCAN single point with band energies (16 atoms, 105 k-points, bands at 171 k-points): 75 s on 16 vCPUs (Intel Xeon).", "r²SCAN single point with density of states (16 atoms, 45 k-points, 360-point k-mesh for the density of states): 25 s on 16 vCPUs (Intel Xeon).", "r²SCAN+SOC single point with density of states (16 atoms, 45 k-points, 360-point k-mesh for the density of states): 1.8 min on 16 vCPUs (Intel Xeon).", "Together these used 99 vCPU-minutes."]}}